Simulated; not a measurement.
{"formula": "BaAg2SiSe4", "space_group": "I-42m", "property": "Seebeck coefficient against doping and temperature", "of": {"carriers": "holes"}, "method": {"name": "Boltzmann equation at a constant relaxation time, on r²SCAN's bands with spin–orbit coupling and without rVV10", "program": "The DFT code and BoltzTraP2 26.3.1", "known_error": "In our tests on 18 doped crystals with gaps under 1 eV in r²SCAN, it missed 76 measured coefficients by 24 μV/K in the median, and nine in ten by under 100."}, "notes": ["BoltzTraP2 interpolated the bands from 92 k-points that symmetry leaves distinct, and misses further points near the edges by about 1 meV.", "Each mass is that of one parabolic band with as many holes and the same conductivity or Seebeck coefficient. Those are of the holes alone, and count the undoped crystal's own among them.", "The values without an axis are for grains of all orientations side by side.", "While one sign of carrier conducts, the coefficient depends on how the relaxation time changes with energy, and not on its length. The second set of values has scattering in proportion to the density of states, which in doped crystals missed measurements by more, nearly always falling short, and sometimes had the wrong sign.", "Doping only moves the Fermi level in the static crystal's bands, which is crude at 10²¹ per cm³. Phonon drag and polarons are left out, and whether the crystal can be so doped or so heated isn't calculated.", "The remaining notes are on the crystal's structure and ground state.", "r²SCAN+rVV10 puts Cu's and Ag's filled d levels too high, so such a compound's gap is typically 0.6 to 1.1 eV too narrow, and can close."], "caution": "Some of these results are doubtful; see the notes after them.", "values": {"net_doping_per_cm3": [1e+18, 1e+19, 1e+20, 1e+21], "seebeck_coefficient_microvolt_per_K": {"300 K": [389, 199, 62, null], "600 K": [480, 286, 117, null], "900 K": [404, 341, 164, 79]}, "seebeck_coefficient_with_scattering_by_density_of_states_microvolt_per_K": {"300 K": [338, 155, 34, null], "600 K": [424, 232, 70, null], "900 K": [146, 275, 102, -22]}, "seebeck_coefficient_by_axis_microvolt_per_K": {"a": {"300 K": [389, 200, 63, null], "600 K": [480, 286, 117, null], "900 K": [404, 341, 163, 73]}, "c": {"300 K": [387, 198, 62, null], "600 K": [478, 284, 116, null], "900 K": [405, 343, 168, 97]}}, "conductivity_over_relaxation_time_1e18_per_ohm_m_s": {"300 K": [0.064, 0.63, 5.7, null], "600 K": [0.06, 0.59, 5.5, null], "900 K": [0.065, 0.55, 5.1, 32]}, "conductivity_over_relaxation_time_by_axis_1e18_per_ohm_m_s": {"a": {"300 K": [0.075, 0.74, 6.8, null], "600 K": [0.071, 0.7, 6.5, null], "900 K": [0.077, 0.65, 6.0, 36]}, "c": {"300 K": [0.041, 0.41, 3.6, null], "600 K": [0.038, 0.38, 3.5, null], "900 K": [0.042, 0.35, 3.2, 24]}}, "undoped_seebeck_coefficient_microvolt_per_K": {"600 K": -261, "900 K": -188}, "undoped_seebeck_coefficient_with_scattering_by_density_of_states_microvolt_per_K": {"600 K": -528, "900 K": -375}, "undoped_seebeck_coefficient_by_axis_microvolt_per_K": {"a": {"600 K": -259, "900 K": -189}, "c": {"600 K": -269, "900 K": -187}}, "undoped_conductivity_over_relaxation_time_1e18_per_ohm_m_s": {"600 K": 0.0025, "900 K": 0.044}, "undoped_conductivity_over_relaxation_time_by_axis_1e18_per_ohm_m_s": {"a": {"600 K": 0.0029, "900 K": 0.052}, "c": {"600 K": 0.0016, "900 K": 0.028}}, "undoped_carriers_of_each_sign_per_cm3": {"600 K": 1.2e+16, "900 K": 2.4e+17}, "fermi_level_below_the_valence_band_top_eV": {"300 K": [-0.05, 0.02, 0.16, null], "600 K": [-0.16, -0.03, 0.15, null], "900 K": [-0.29, -0.11, 0.12, 0.5]}, "conductivity_mass_in_electron_masses": {"300 K": [0.44, 0.45, 0.49, null], "600 K": [0.47, 0.48, 0.52, null], "900 K": [0.51, 0.51, 0.55, 0.88]}, "seebeck_mass_in_electron_masses": {"300 K": [0.44, 0.44, 0.46, null], "600 K": [0.45, 0.45, 0.47, null], "900 K": [0.47, 0.48, 0.5, 0.91]}, "highest_power_factor_over_relaxation_time_1e10_W_per_m_K2_s": {"300 K": 2.8, "600 K": 10, "900 K": 20}, "doping_at_that_power_factor_per_cm3": {"300 K": 2e+19, "600 K": 9e+20, "900 K": 1e+21}, "seebeck_coefficient_at_that_power_factor_microvolt_per_K": {"300 K": 136, "600 K": 58, "900 K": 79}, "with_a_coefficient_of_at_least_100_microvolt_per_K": {"highest_power_factor_over_relaxation_time_1e10_W_per_m_K2_s": {"600 K": 7.5, "900 K": 15}, "doping_at_that_power_factor_per_cm3": {"600 K": 7e+19, "900 K": 4e+20}, "seebeck_coefficient_at_that_power_factor_microvolt_per_K": {"600 K": 135, "900 K": 100}}, "gap_of_these_bands_eV": 0.71}, "structure": {"cell": {"a": 7.073, "c": 8.221}, "sites": [["Ag", "4d", 0, 0.5, 0.25], ["Ba", "2a", 0, 0, 0], ["Si", "2b", 0, 0, 0.5], ["Se", "8i", 0.1887, 0.1887, 0.3458]], "relaxed_in": "r²SCAN+rVV10", "starting_structure": "a calculated one from the Open Quantum Materials Database"}, "ground_state": {"method": "r²SCAN+rVV10", "program": "dft", "energy_above_hull_meV_per_atom": 0, "magnetic_order": "none"}, "notes_on_the_results": {"notes": ["The undoped crystal's own electrons and holes change the coefficient by 10 μV/K or more up to 10¹⁸ per cm³ at 900 K, and the second set's often at heavier doping and lower temperature too. Those values hang on the gap, and on giving electrons and holes the same relaxation time. r²SCAN usually makes a gap too narrow. HSE06 gives these bands a gap of 1.21 eV.", "The bands have a gap of 0.71 eV, against a gap of 0.71 eV without spin–orbit coupling.", "Within 0.3 eV of their top, the valence bands have maxima at the zone-boundary point k = (0, 0, 1) (one valley). Here k is in the reciprocal axes of the conventional cell. Valleys with a barrier of under 15 meV between them count as one.", "The undoped values hang on the gap, and the coefficient above all on the assumption that electrons and holes have the same relaxation time. At 600 K they hold only for a perfect crystal, since a real one's defects can outnumber so few carriers. At 300 K the gap is too wide for the sums to give them.", "A null Seebeck coefficient at one doping is where the Fermi level would lie over 0.5 eV beyond the gap, which wasn't calculated.", "The highest power factor is sought among the dopings of 10¹⁷ to 10²¹ per cm³ that give the coefficient the carriers' own sign, and leave the Fermi level within 0.5 eV of the gap. At 600 and 900 K it is still rising at one of those limits. At 600 and 900 K its coefficient is under 100 μV/K in size, so the carriers' own conduction of heat would leave a poor thermoelectric."]}, "run_times": {"this_property": ["r²SCAN single point, 2 runs (8 atoms): 7 s (75 k-points) and 13 s (192 k-points) on 4 vCPUs (AMD EPYC).", "r²SCAN single point with band energies, 2 runs (8 atoms, 5×5×5 k-mesh): 11 s (bands at 6 k-points) and 25 s (bands at 66 k-points) on 4 vCPUs (AMD EPYC).", "r²SCAN+SOC single point with band energies, 4 runs (8 atoms, 5×5×5 k-mesh): from 14 s (bands at 15 k-points) to 40 s (bands at 55 k-points) on 16 vCPUs (AMD EPYC), summing to 93 s.", "BoltzTraP2, band interpolation and Boltzmann transport (8 atoms, 6 bands, 92 irreducible k-points): 6 s on 4 vCPUs (AMD EPYC).", "BoltzTraP2, band interpolation and search for valleys (8 atoms, 6 bands, 92 irreducible k-points): 5 s on 4 vCPUs (AMD EPYC).", "Together these used 29 vCPU-minutes."]}}